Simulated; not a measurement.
{"material": "ScAu on ZnO(10-10)", "family": "contacts to zinc oxide and gallium oxide", "design": {"semiconductor": "ZnO", "face": "(10-10)", "contact": "ScAu"}, "name": "ScAu on ZnO(10-10)", "semiconductor": "ZnO", "semiconductor_face": "(10-10)", "contact": "ScAu", "contact_structure": "relaxed from COD 1510291", "contact_space_group": "Pm-3m", "spin": "none, so any magnetic order is left out", "terminating_element": null, "segregated_element": null, "method": "Periodic cells of alternating semiconductor and contact, each with two interfaces and its own orientation of the contact, which takes the strain. The learned potential PET-MAD chose each cell's endings and arrangement. Our DFT code then relaxed all but the semiconductor's middle in r²SCAN (PAW, 480 eV). A barrier joins r²SCAN's Fermi level to the bulk's HSE06 band edges through the electrostatic potential in that middle, with spin–orbit coupling in the valence edge. It and the interface energy are means of the cell's two interfaces. The interface energy is against the bulk semiconductor and the strained contact, whose strain energy is the learned potential's, at the chemical potentials given, which are in the middle of any range that is left free, and against the pure element for any added atoms. That with no reservoir has each cell at the potentials that favour it least, of those that the two crystals allow. A relaxation has settled once its forces are under 0.12 eV/Å and the next step promises under 0.03 eV, or once they are under 0.35 eV/Å and two steps have gained under 0.03 eV.", "check_against_measurements": {"summary": "This method failed its comparison with measurements on such contacts. Against published electron barriers of 28 contacts on ZnO and β-Ga₂O₃, it was 0.57 eV off (root mean square), and 0.28 eV too low on average. The difference between two contacts was 0.75 eV off, which is worse than the 0.25 eV of predicting none, as it makes barriers vary with the metal far more than measured ones do. Compounds and interface energies are unchecked. That comparison came before the search was made to favour stoichiometric faces, and a rerun of most of its cases was still worse than predicting none. The calculated gaps of ZnO and β-Ga₂O₃ are only 2.50 and 4.19 eV, against a measured 3.35 (as quoted in Allen's thesis, University of Canterbury, 2008) and 4.88 (as quoted by Mock et al., Physical Review B 96, 245205, 2017), so hole barriers are probably too low. So these values are this method's, and aren't known to be a real contact's.", "properties": {}}, "notes": ["every interface is clean and at 0 K; the search lets the outer 3 to 4 Å of each crystal mix, which for a reactive metal can take up most or all of the contact, as that may be only 11 Å thick", "the search is short and can miss the lowest arrangement, and the barriers have no image lowering or band bending", "the k-mesh is shifted to leave out the zone's centre, so states at a band's very edge aren't sampled; a negative barrier means that the Fermi level lies in the band, and its size is rough", "VASP supplied the band edges' small steps from the k-mesh to the true extrema, and the spin–orbit shift", "in choosing the cells, any more or less O than a stoichiometric face has was priced at whichever end of the semiconductor's range of chemical potentials favours it least"], "caution": "Some of these results are doubtful; see the notes after them.", "electron_barrier_eV": -0.18, "hole_barrier_eV": 2.68, "hse06_band_gap_eV": 2.5, "interface_energy_J_per_m2": -3.35, "interface_energy_with_no_reservoir_J_per_m2": -1.46, "values_are": "means over the cells", "cells_without_a_result": 0, "barrier_standard_error_eV": 0.52, "barrier_standard_error_is": "from the difference between a cell's two interfaces", "chemical_potentials_against_the_elements_eV": {"Zn": -1.64, "O": -1.64, "Sc": -0.88, "Au": -0.88}, "cells": [{"contact_face": "(100)", "contact_strains_percent": [2.9, -4.3], "area_angstrom2": 67.7, "formula": "Au24O71Sc31Zn65", "electron_barrier_eV": -0.18, "hole_barrier_eV": 2.68, "interface_energy_J_per_m2": -3.35, "rough_electron_barriers_at_the_semiconductors_upper_and_lower_faces_from_the_field_in_its_middle_eV": [-0.7, 0.33], "k_mesh": [4, 4, 1], "largest_force_eV_per_angstrom": 0.075, "relaxation_settled": true, "thickest_mixed_layer_angstrom": 4.2, "contact_atoms": 55, "contact_atoms_over_3.6_angstrom_from_the_semiconductors": 29, "structure_from_the_learned_potential": {"lattice_angstrom": [[6.478, 0.0, 0.0], [0.0, 10.451, 0.0], [-1.083, 3.438, 39.978]], "species": ["Au", "Au", "Au", "Au", "Au", "Au", "Sc", "Sc", "O", "Sc", "O", "Sc", "O", "Sc", "O", "O", "O", "O", "Sc", "O", "Zn", "Zn", "O", "Sc", "Zn", "Zn", "Zn", "Zn", "Zn", "O", "O", "Zn", "O", "O", "Zn", "O", "O", "O", "Zn", "Zn", "O", "Zn", "Zn", "Zn", "O", "Zn", "O", "Zn", "O", "Zn", "O", "Zn", "O", "Zn", "O", "Zn", "O", "Zn", "O", "Zn", "O", "Zn", "O", "Zn", "O", "Zn", "O", "Zn", "O", "Zn", "O", "Zn", "O", "Zn", "O", "Zn", "O", "Zn", "O", "Zn", "O", "Zn", "O", "Zn", "O", "Zn", "O", "Zn", "O", "Zn", "O", "Zn", "O", "Zn", "O", "Zn", "O", "Zn", "O", "Zn", "O", "Zn", "O", "Zn", "O", "Zn", "O", "Zn", "Zn", "Zn", "Zn", "O", "O", "O", "O", "Zn", "Zn", "O", "O", "Zn", "O", "Zn", "O", "Zn", "Zn", "Zn", "O", "Zn", "O", "O", "O", "O", "Zn", "O", "O", "Sc", "O", "Zn", "Zn", "Sc", "Zn", "O", "O", "Zn", "Zn", "O", "O", "O", "O", "Sc", "Sc", "Sc", "Sc", "Zn", "Zn", "Au", "Au", "Au", "Au", "Au", "Au", "Sc", "Sc", "Sc", "Sc", "Sc", "Sc", "Au", "Au", "Au", "Au", "Au", "Au", "Sc", "Sc", "Sc", "Sc", "Sc", "Sc", "Au", "Au", "Au", "Au", "Au", "Au", "Sc", "Sc", "Sc", "Sc", "Sc", "Sc"], "cartesian_positions_angstrom": [[2.683, 3.038, -14.43], [2.738, 9.509, -14.44], [2.615, 6.196, -14.469], [5.95, 9.533, -14.382], [5.998, 6.26, -14.363], [5.893, 2.834, -14.278], [4.33, 8.19, -12.248], [3.462, 1.264, -12.245], [4.455, 6.051, -12.14], [1.134, 9.08, -11.92], [1.548, 0.692, -11.795], [0.684, 2.727, -11.586], [4.368, 10.108, -11.574], [2.622, 5.438, -11.525], [2.74, 3.184, -11.446], [2.545, 7.668, -11.3], [0.695, 4.79, -11.072], [6.036, 7.879, -10.998], [5.626, 5.906, -10.64], [5.322, 2.418, -10.476], [4.671, 0.244, -9.681], [1.906, 0.576, -9.694], [3.82, 5.166, -9.669], [3.633, 3.096, -9.608], [2.504, 8.589, -9.419], [0.056, 9.051, -9.359], [0.225, 2.074, -8.965], [3.3, 5.263, -7.602], [3.268, 0.017, -7.529], [3.214, 8.391, -7.601], [3.27, 3.243, -7.574], [6.385, 0.05, -7.391], [6.46, 8.453, -7.452], [6.436, 3.216, -7.413], [0.033, 5.097, -7.098], [1.707, 5.843, -6.626], [4.854, 5.861, -6.585], [1.624, 0.574, -6.546], [4.82, 7.858, -6.591], [1.615, 7.851, -6.556], [4.784, 0.613, -6.421], [1.693, 2.562, -6.546], [4.79, 2.574, -6.469], [4.854, -0.054, -4.572], [4.853, 8.428, -4.712], [4.845, 5.254, -4.633], [4.855, 3.281, -4.672], [1.624, -0.019, -4.632], [1.621, 8.449, -4.701], [1.637, 5.234, -4.64], [1.624, 3.255, -4.722], [3.239, 7.846, -3.74], [3.239, 5.866, -3.74], [3.239, 2.62, -3.74], [3.239, 0.64, -3.74], [6.478, 7.846, -3.74], [6.478, 5.866, -3.74], [6.478, 2.62, -3.74], [6.478, 0.64, -3.74], [6.478, 0.008, -1.87], [6.478, 8.479, -1.87], [6.478, 5.233, -1.87], [6.478, 3.253, -1.87], [3.239, 0.008, -1.87], [3.239, 8.479, -1.87], [3.239, 5.233, -1.87], [3.239, 3.253, -1.87], [4.858, 7.846, -0.935], [4.858, 5.866, -0.935], [4.858, 2.62, -0.935], [4.858, 0.64, -0.935], [1.619, 7.846, -0.935], [1.619, 5.866, -0.935], [1.619, 2.62, -0.935], [1.619, 0.64, -0.935], [1.619, 0.008, 0.935], [1.619, 8.479, 0.935], [1.619, 5.233, 0.935], [1.619, 3.253, 0.935], [4.858, 0.008, 0.935], [4.858, 8.479, 0.935], [4.858, 5.233, 0.935], [4.858, 3.253, 0.935], [6.478, 7.846, 1.87], [6.478, 5.866, 1.87], [6.478, 2.62, 1.87], [6.478, 0.64, 1.87], [3.239, 7.846, 1.87], [3.239, 5.866, 1.87], [3.239, 2.62, 1.87], [3.239, 0.64, 1.87], [3.239, 0.008, 3.74], [3.239, 8.479, 3.74], [3.239, 5.233, 3.74], [3.239, 3.253, 3.74], [6.478, 0.008, 3.74], [6.478, 8.479, 3.74], [6.478, 5.233, 3.74], [6.478, 3.253, 3.74], [1.618, 7.842, 4.649], [1.618, 5.863, 4.686], [1.619, 2.609, 4.625], [1.618, 0.632, 4.692], [4.859, 7.835, 4.644], [4.86, 5.856, 4.692], [4.858, 2.617, 4.633], [4.859, 0.64, 4.682], [4.865, 10.405, 6.492], [1.61, 10.408, 6.512], [1.609, 5.211, 6.513], [4.873, 5.207, 6.524], [1.615, 3.228, 6.537], [4.862, 3.222, 6.553], [4.866, 8.433, 6.564], [1.615, 8.435, 6.573], [3.229, 2.56, 7.365], [0.009, 2.559, 7.382], [3.245, 0.594, 7.453], [3.239, 5.81, 7.464], [3.243, 7.786, 7.441], [6.468, 0.591, 7.486], [6.477, 7.781, 7.464], [0.004, 5.803, 7.518], [3.278, 10.316, 9.235], [6.433, 10.321, 9.279], [3.215, 5.226, 9.294], [3.202, 3.187, 9.329], [0.039, 5.237, 9.377], [0.025, 3.19, 9.344], [3.267, 8.366, 9.384], [6.456, 8.366, 9.411], [1.635, 0.484, 10.166], [1.614, 2.503, 10.211], [4.839, 0.598, 10.27], [4.842, 5.681, 10.298], [4.846, 2.612, 10.271], [1.654, 5.818, 10.305], [1.63, 7.8, 10.294], [4.852, 7.686, 10.32], [1.661, 0.134, 12.136], [4.537, 10.399, 12.218], [4.851, 3.154, 12.213], [1.575, 2.41, 12.216], [1.995, 5.54, 12.26], [4.591, 5.397, 12.269], [4.842, 8.274, 12.257], [1.65, 8.461, 12.268], [0.031, 5.909, 12.748], [6.343, 0.34, 12.841], [3.088, 3.16, 13.36], [0.009, 7.816, 13.378], [6.305, 2.228, 13.376], [3.282, 8.192, 13.583], [3.445, 0.61, 14.393], [0.165, 4.883, 14.51], [1.853, 6.532, 15.528], [4.763, 6.376, 15.579], [1.565, 9.556, 15.639], [5.012, 9.392, 15.657], [1.538, 2.726, 15.685], [4.793, 2.727, 15.693], [-0.039, 4.478, 17.217], [-0.05, 0.886, 17.146], [0.064, 7.804, 17.254], [3.196, 4.561, 17.113], [3.196, 0.956, 17.157], [3.287, 8.042, 17.321], [1.644, 6.108, 18.995], [1.604, 2.718, 18.784], [1.581, 9.737, 19.005], [4.803, 6.124, 18.993], [4.809, 2.732, 18.786], [4.876, 9.766, 18.993], [-0.024, 4.409, 20.676], [-0.01, 1.107, 20.619], [-0.022, 7.891, 20.606], [3.22, 4.368, 20.656], [3.219, 1.065, 20.626], [3.223, 7.9, 20.65], [1.604, 6.137, 22.288], [1.587, 2.793, 22.476], [1.588, 9.702, 22.213], [4.832, 6.085, 22.408], [4.853, 2.836, 22.492], [4.863, 9.717, 22.108], [0.003, 4.506, 24.324], [-0.035, 0.918, 24.026], [-0.071, 7.961, 23.978], [3.207, 4.498, 24.24], [3.252, 0.899, 24.008], [3.255, 7.998, 24.002]]}, "structure_relaxed_in_r2scan": {"lattice_angstrom": [[6.478, 0.0, 0.0], [0.0, 10.451, 0.0], [-1.04, 3.461, 39.942]], "species": ["Au", "Au", "Au", "Au", "Au", "Au", "Sc", "Sc", "O", "Sc", "O", "Sc", "O", "Sc", "O", "O", "O", "O", "Sc", "O", "Zn", "Zn", "O", "Sc", "Zn", "Zn", "Zn", "Zn", "Zn", "O", "O", "Zn", "O", "O", "Zn", "O", "O", "O", "Zn", "Zn", "O", "Zn", "Zn", "Zn", "O", "Zn", "O", "Zn", "O", "Zn", "O", "Zn", "O", "Zn", "O", "Zn", "O", "Zn", "O", "Zn", "O", "Zn", "O", "Zn", "O", "Zn", "O", "Zn", "O", "Zn", "O", "Zn", "O", "Zn", "O", "Zn", "O", "Zn", "O", "Zn", "O", "Zn", "O", "Zn", "O", "Zn", "O", "Zn", "O", "Zn", "O", "Zn", "O", "Zn", "O", "Zn", "O", "Zn", "O", "Zn", "O", "Zn", "O", "Zn", "O", "Zn", "O", "Zn", "Zn", "Zn", "Zn", "O", "O", "O", "O", "Zn", "Zn", "O", "O", "Zn", "O", "Zn", "O", "Zn", "Zn", "Zn", "O", "Zn", "O", "O", "O", "O", "Zn", "O", "O", "Sc", "O", "Zn", "Zn", "Sc", "Zn", "O", "O", "Zn", "Zn", "O", "O", "O", "O", "Sc", "Sc", "Sc", "Sc", "Zn", "Zn", "Au", "Au", "Au", "Au", "Au", "Au", "Sc", "Sc", "Sc", "Sc", "Sc", "Sc", "Au", "Au", "Au", "Au", "Au", "Au", "Sc", "Sc", "Sc", "Sc", "Sc", "Sc", "Au", "Au", "Au", "Au", "Au", "Au", "Sc", "Sc", "Sc", "Sc", "Sc", "Sc"], "cartesian_positions_angstrom": [[2.665, 3.0, -14.412], [2.715, 9.439, -14.372], [2.605, 6.093, -14.408], [5.895, 9.476, -14.332], [5.876, 6.142, -14.327], [5.842, 2.801, -14.266], [4.308, 8.149, -12.154], [3.411, 1.188, -12.22], [4.422, 6.062, -12.114], [1.114, 9.022, -11.857], [1.511, 0.628, -11.715], [0.635, 2.696, -11.597], [4.328, 10.079, -11.45], [2.646, 5.383, -11.41], [2.71, 3.095, -11.402], [2.525, 7.65, -11.176], [0.643, 4.746, -11.325], [6.03, 7.882, -10.933], [5.686, 5.838, -10.567], [5.308, 2.352, -10.41], [4.768, 0.332, -9.663], [1.823, 0.514, -9.67], [3.761, 5.095, -9.694], [3.588, 3.046, -9.552], [2.482, 8.544, -9.341], [0.007, 8.952, -9.26], [0.364, 2.305, -8.941], [3.324, 5.288, -7.574], [3.264, 0.12, -7.576], [3.218, 8.466, -7.557], [3.284, 3.262, -7.53], [6.378, 0.122, -7.382], [6.465, 8.57, -7.33], [6.472, 3.31, -7.378], [0.092, 5.399, -7.782], [1.707, 5.848, -6.611], [4.909, 5.859, -6.599], [1.62, 0.676, -6.549], [4.83, 7.82, -6.587], [1.616, 7.82, -6.536], [4.773, 0.712, -6.435], [1.674, 2.683, -6.511], [4.86, 2.694, -6.46], [4.851, -0.03, -4.627], [4.849, 8.454, -4.69], [4.862, 5.28, -4.714], [4.854, 3.296, -4.618], [1.625, 0.007, -4.686], [1.624, 8.479, -4.672], [1.621, 5.259, -4.716], [1.628, 3.27, -4.654], [3.239, 7.846, -3.74], [3.239, 5.866, -3.74], [3.239, 2.62, -3.74], [3.239, 0.64, -3.74], [6.478, 7.846, -3.74], [6.478, 5.866, -3.74], [6.478, 2.62, -3.74], [6.478, 0.64, -3.74], [6.478, 0.008, -1.87], [6.478, 8.479, -1.87], [6.478, 5.233, -1.87], [6.478, 3.253, -1.87], [3.239, 0.008, -1.87], [3.239, 8.479, -1.87], [3.239, 5.233, -1.87], [3.239, 3.253, -1.87], [4.858, 7.846, -0.935], [4.858, 5.866, -0.935], [4.858, 2.62, -0.935], [4.858, 0.64, -0.935], [1.619, 7.846, -0.935], [1.619, 5.866, -0.935], [1.619, 2.62, -0.935], [1.619, 0.64, -0.935], [1.619, 0.008, 0.935], [1.619, 8.479, 0.935], [1.619, 5.233, 0.935], [1.619, 3.253, 0.935], [4.858, 0.008, 0.935], [4.858, 8.479, 0.935], [4.858, 5.233, 0.935], [4.858, 3.253, 0.935], [6.478, 7.846, 1.87], [6.478, 5.866, 1.87], [6.478, 2.62, 1.87], [6.478, 0.64, 1.87], [3.239, 7.846, 1.87], [3.239, 5.866, 1.87], [3.239, 2.62, 1.87], [3.239, 0.64, 1.87], [3.239, 0.008, 3.74], [3.239, 8.479, 3.74], [3.239, 5.233, 3.74], [3.239, 3.253, 3.74], [6.478, 0.008, 3.74], [6.478, 8.479, 3.74], [6.478, 5.233, 3.74], [6.478, 3.253, 3.74], [1.619, 7.846, 4.667], [1.618, 5.865, 4.681], [1.618, 2.611, 4.64], [1.618, 0.634, 4.685], [4.859, 7.839, 4.663], [4.86, 5.858, 4.686], [4.859, 2.621, 4.651], [4.859, 0.642, 4.674], [4.861, 10.421, 6.505], [1.607, 10.422, 6.526], [1.606, 5.226, 6.529], [4.87, 5.22, 6.538], [1.61, 3.239, 6.534], [4.858, 3.233, 6.556], [4.864, 8.446, 6.566], [1.614, 8.446, 6.576], [3.221, 2.579, 7.395], [0.008, 2.583, 7.416], [3.241, 0.61, 7.457], [3.237, 5.827, 7.467], [3.242, 7.804, 7.474], [6.465, 0.611, 7.484], [6.475, 7.799, 7.496], [0.0, 5.82, 7.521], [3.273, 10.343, 9.262], [6.416, 10.348, 9.301], [3.211, 5.257, 9.322], [3.195, 3.212, 9.334], [0.029, 5.273, 9.408], [0.016, 3.22, 9.357], [3.269, 8.392, 9.396], [6.458, 8.393, 9.422], [1.62, 0.5, 10.167], [1.608, 2.518, 10.227], [4.831, 0.647, 10.264], [4.831, 5.718, 10.322], [4.838, 2.649, 10.3], [1.649, 5.863, 10.303], [1.632, 7.832, 10.34], [4.857, 7.714, 10.354], [1.664, 0.17, 12.157], [4.524, 10.421, 12.257], [4.845, 3.189, 12.218], [1.598, 2.401, 12.211], [1.955, 5.538, 12.275], [4.593, 5.474, 12.348], [4.853, 8.308, 12.262], [1.676, 8.506, 12.279], [0.049, 5.976, 12.736], [6.338, 0.372, 12.812], [3.074, 3.181, 13.354], [0.022, 7.861, 13.426], [6.296, 2.258, 13.381], [3.3, 8.177, 13.586], [3.444, 0.666, 14.428], [0.192, 4.879, 14.509], [1.866, 6.545, 15.504], [4.74, 6.304, 15.561], [1.63, 9.564, 15.664], [4.94, 9.365, 15.69], [1.54, 2.724, 15.68], [4.811, 2.737, 15.728], [-0.033, 4.491, 17.218], [-0.029, 0.871, 17.116], [0.059, 7.791, 17.218], [3.192, 4.553, 17.12], [3.215, 0.949, 17.197], [3.278, 7.98, 17.363], [1.688, 6.09, 18.987], [1.606, 2.72, 18.738], [1.545, 9.711, 19.007], [4.759, 6.09, 18.964], [4.813, 2.739, 18.774], [4.937, 9.738, 18.929], [-0.017, 4.392, 20.684], [-0.008, 1.138, 20.604], [-0.032, 7.841, 20.597], [3.226, 4.334, 20.672], [3.218, 1.046, 20.616], [3.231, 7.894, 20.66], [1.595, 6.173, 22.214], [1.562, 2.718, 22.527], [1.537, 9.722, 22.209], [4.862, 5.972, 22.504], [4.893, 2.81, 22.571], [4.913, 9.72, 22.005], [0.015, 4.474, 24.342], [-0.035, 0.848, 24.07], [-0.072, 7.963, 23.936], [3.2, 4.456, 24.234], [3.251, 0.864, 23.96], [3.248, 7.97, 23.893]]}}], "notes_on_the_results": {"notes": ["in cell 1 one or more of the contact's atoms have at least four O neighbours, as in their oxide, which the mixed layer's thickness can miss; the barrier is that of this reacted interface", "in cell 1 the two interfaces together hold much more O than the semiconductor's formula gives, as the search could add and remove atoms; a real contact with less O to draw on could have another barrier", "at electron barriers under 0.37 eV the Fermi level is inside r²SCAN's own conduction band, whose electrons may hold the barrier up", "in its cell the two crystals have mixed, so the interface isn't abrupt: the barrier there is that of the mixed layer found, and not of the contact's own crystal and face, and the interface energy includes the heat of that reaction, as far as this thin cell and short search let it go", "the search could add or remove atoms at the chemical potentials given, as if from a reservoir, and the interface energy includes what that gained; had the two crystals been their only source, with pure elements left over, the same cells would give −1.46 J/m², or less if those elements reacted in turn"]}, "run_times": ["structure search with the learned potential PET-MAD (191 atoms): 814 s on 16 vCPUs (AMD EPYC).", "r²SCAN relaxation in our DFT code (191 atoms): 434 s on 16 vCPUs (AMD EPYC).", "r²SCAN single point in our DFT code (191 atoms): 614 s on 60 vCPUs (AMD EPYC)."]}